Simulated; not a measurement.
{"formula": "Mg2ZrZn6", "space_group": "P6/mmm", "property": "electric field gradients and quadrupole couplings", "method": {"name": "r²SCAN", "program": "dft", "known_error": "In our tests on 74 crystals, 83 quadrupole couplings of various elements lay typically 10% from the measured ones, and within 25% four times in five, though small ones can be far off."}, "notes": ["The gradients are for atoms at rest. Vzz is the tensor's principal value of largest size. A coupling is the size of eQVzz/h, for the isotope's tabulated quadrupole moment Q (Stone, IAEA, INDC(NDS)-0833, 2021)."], "caution": "Some of these results are doubtful; see the notes after them.", "values": {"sites": {"Mg": {"Vzz_1e21_V_per_m2": -0.6, "asymmetry": 0.0, "isotope": "25Mg", "quadrupole_coupling_size_MHz": 2.86, "highest_NQR_line_MHz": 0.859}, "Zr": {"Vzz_1e21_V_per_m2": -2.04, "asymmetry": 0.0, "isotope": "91Zr", "quadrupole_coupling_size_MHz": 8.66, "highest_NQR_line_MHz": 2.6}, "Zn": {"Vzz_1e21_V_per_m2": -6.4, "asymmetry": 0.56, "Vzz_axis": "at right angles to c (towards a neighbouring Zn)", "isotope": "67Zn", "quadrupole_coupling_size_MHz": 18.9, "highest_NQR_line_MHz": 5.37}}}, "structure": {"cell": {"a": 7.616, "c": 2.98}, "sites": [["Mg", "2c", "1/3", "2/3", 0], ["Zr", "1a", 0, 0, 0], ["Zn", "6k", 0.3343, 0, 0.5]], "relaxed_in": "r²SCAN", "starting_structure": "a calculated one from the Alexandria database"}, "ground_state": {"method": "r²SCAN", "program": "dft", "energy_above_hull_meV_per_atom": 83, "magnetic_order": "none"}, "notes_on_the_results": {"notes": ["At Mg and Zr, a coarser mesh of k-points may change the gradient by up to a quarter, or by 0.04 × 10²¹ V/m² where it is small."]}, "run_times": {"this_property": ["r²SCAN single point with electric field gradients (9 atoms, 3,267 k-points): 14 s on 16 vCPUs (Intel Xeon).", "r²SCAN single point with electric field gradients (9 atoms, 1,701 k-points): 25 s on 4 vCPUs (AMD EPYC).", "Together these used 5.4 vCPU-minutes."]}}